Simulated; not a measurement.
{"material": "amorphous SiO₂/largely crystalline HfO₂ with an oxide layer of 75% B and 25% In", "family": "dipole layers between amorphous silica and largely crystalline hafnia", "design": {"dopant": "B", "codopant": "In", "share": 25}, "added_cations_1e14_per_cm2": {"B": 5.44, "In": 1.81}, "method": "Learned potentials made this structure. NEP89 quenched the two films, and PET-MAD relaxed them, and then, with every mass set to 25 u, melted the middle of the stack at 5000 K, held it at 3200 K for 4.5 ps, cooled it to 1400 K in 9 ps and then to 100 K, and relaxed it. r²SCAN at 500 eV (PAW, Γ point, dipole correction) then relaxed it for up to 12 steps, towards 0.12 eV/Å. Atoms tagged 0 stayed where the potentials put them, and those tagged 2 moved as one body. The undoped stacks' and crystalline oxides' values were calculated beforehand in the DFT code, with the same PAW files. A threshold shift is the vacuum step of a blank, which is the same stack with a layer of HfO₂, less this stack's.", "check_against_measurements": "This method missed its check: for six elements, differences between mean shifts were 0.32 V off, where 0.25 was allowed and predicting no change gives 0.44. That supports a large change's direction, and not its size. The other quantities are unchecked. No measured shift was compared for B. No measured shift was compared for In.", "limits": "There is no silicon channel, gate metal or fixed charge, and the layer was put at the interface by hand. The potentials have no explicit long-range electrostatics. PET-MAD's energies favour large dipoles more than r²SCAN's do, so it probably exaggerates differences between layers. The slab's free faces can set its gap. The melt's height is fixed by an assumed volume for each oxide, which the added thickness mostly repeats.", "note": "This is one small glass. Its step scatters from glass to glass by 0.6 to 1.2 V, depending on the layer, so only the mean of many is a prediction. A state's shares are as the DFT code divides it among the atoms, and another division would give other shares.", "zero_of_the_shifts": "The blank only adds HfO₂ to HfO₂, which should shift nothing, yet its vacuum step lies 0.26 ± 0.05 V from that of the stack with no layer, for an unknown cause. So the zero of these shifts is unsure by about that much, and those from the blank were mostly more negative than the measured ones. This layer's mean shift is negative from the blank and positive from the stack with no layer, so the calculation doesn't show which way it moves a threshold.", "threshold_shift_of_all_cells_V": {"mean": -0.153, "standard_error": 0.076, "cells": 126, "mean_from_the_stack_with_no_layer": 0.111}, "r2SCAN": {"vacuum_step_hafnia_less_silica_eV": -0.962, "slab_gap_eV": 3.926, "highest_filled_state_shares": {"O": 0.95, "Si": 0.0, "Hf": 0.03, "B": 0.01, "In": 0.01}, "lowest_empty_state_shares": {"O": 0.52, "Si": 0.01, "Hf": 0.1, "B": 0.03, "In": 0.34}, "threshold_shift_V": -0.209, "largest_force_left_eV_per_angstrom": 0.099, "dopants": {"B": {"effective_coordination_number": 3.12, "oxygen_bond_angstrom": 1.393, "share_of_its_oxygens_on_Si": 0.11, "share_of_its_oxygens_on_Hf": 0.83}, "In": {"effective_coordination_number": 4.29, "oxygen_bond_angstrom": 2.125, "share_of_its_oxygens_on_Si": 0.0, "share_of_its_oxygens_on_Hf": 0.89}}, "Si_O_Si_bridges": 47, "oxygens_on_one_Si": 2, "O_O_bonds": 0}, "structure_from_the_learned_potentials": {"cell_angstrom": [10.5, 10.5, 29.0], "elements": "O O O O O Si Si O O O O O O O Si O O Si O O O Si Si Si Si O O Si O O O Si O Si O O O O O O O Si O O O Si O Si O O Si Si O O Si O Si O O Si Si O O O Si O Si O O Si O Si Hf Hf Hf Hf Hf O O O O Hf O O Hf O Hf Hf Hf O O O O Hf O Hf O O O O O O O O O O O O O O O Hf Hf O Hf O Hf O O O Hf O Hf O O O O Hf O Hf O Hf Hf Hf O O O O O O O O O Hf O O B O B O O O O O B B O O B In O B In O", "tags": "11101111001111100001111010001011000001101101100001000001001011000110000121212121212221212211122211122221221121121221221211112211111121221221221111111111111111111111", "positions_angstrom": [[2.515, 8.134, 12.82], [2.392, 7.329, 10.359], [2.201, 4.46, 10.101], [6.349, 4.383, 5.87], [6.98, 9.037, 9.324], [3.055, 6.993, 11.807], [1.912, 4.261, 11.68], [4.664, 7.053, 11.637], [3.03, 7.819, 6.222], [0.044, 4.913, 8.6], [10.372, 0.331, 10.0], [8.134, 3.4, 12.215], [8.274, 10.236, 11.493], [6.594, 5.286, 11.637], [1.86, 9.538, 12.322], [4.617, 9.996, 6.391], [5.6, 1.878, 5.876], [1.66, 4.864, 8.657], [2.139, 3.711, 7.624], [2.54, 5.575, 12.393], [7.227, 7.805, 11.584], [6.7, 3.699, 11.525], [2.455, 8.747, 9.545], [7.954, 4.515, 6.134], [6.141, 6.698, 11.089], [3.749, 8.804, 8.571], [10.024, 2.492, 7.556], [2.183, 3.877, 6.004], [6.574, 3.067, 10.016], [4.959, 3.397, 7.949], [0.237, 9.588, 12.283], [9.592, 3.109, 11.585], [3.728, 3.622, 5.574], [8.817, 10.15, 6.27], [9.662, 0.844, 5.539], [1.021, 2.878, 5.408], [1.15, 9.013, 8.569], [5.434, 3.141, 12.346], [6.252, 6.57, 9.465], [2.187, 6.271, 8.061], [0.316, 4.115, 11.958], [4.162, 2.243, 11.899], [5.723, 0.973, 8.349], [9.39, 8.447, 9.979], [2.454, 9.816, 10.8], [6.803, 7.678, 8.421], [1.872, 5.429, 5.595], [10.202, 9.527, 9.053], [5.679, 7.827, 7.252], [4.306, 0.993, 12.918], [5.149, 3.364, 6.322], [10.038, 2.383, 5.928], [9.385, 9.998, 7.772], [8.171, 4.303, 7.75], [5.798, 0.552, 6.767], [4.266, 1.983, 10.286], [9.48, 3.697, 8.498], [8.848, 3.365, 5.388], [10.018, 1.666, 12.175], [4.233, 8.568, 7.057], [7.945, 8.896, 10.637], [9.336, 3.115, 9.985], [7.244, 10.468, 6.387], [8.555, 5.945, 5.618], [9.135, 7.288, 6.337], [2.734, 2.966, 12.185], [5.38, 2.356, 9.146], [8.223, 7.359, 7.696], [0.26, 7.228, 6.515], [1.817, 6.752, 6.55], [8.934, 8.699, 5.536], [9.842, 0.212, 11.531], [0.961, 1.384, 23.176], [5.747, 5.142, 19.724], [3.556, 3.134, 22.091], [0.2, 8.114, 19.527], [8.804, 6.634, 22.068], [3.893, 10.178, 19.962], [2.439, 4.882, 21.795], [4.265, 8.854, 17.781], [7.684, 4.885, 21.783], [7.026, 4.702, 16.471], [4.926, 3.138, 23.564], [7.368, 10.128, 23.601], [6.22, 1.382, 23.187], [9.054, 10.266, 19.862], [3.556, 6.636, 22.088], [9.905, 4.939, 19.291], [8.802, 10.134, 22.067], [2.113, 3.131, 23.612], [5.576, 3.578, 15.587], [2.697, 5.143, 18.171], [9.249, 1.199, 17.632], [6.221, 4.884, 23.184], [10.171, 3.133, 23.543], [0.965, 4.881, 23.178], [3.062, 6.998, 16.103], [8.405, 9.216, 15.893], [1.379, 6.427, 19.673], [4.966, 1.39, 21.606], [4.966, 8.384, 21.604], [7.37, 6.634, 23.599], [2.111, 6.634, 23.605], [6.454, 10.288, 19.436], [7.685, 8.383, 21.78], [10.213, 1.387, 21.586], [6.457, 3.187, 20.11], [4.178, 1.346, 17.913], [10.214, 8.388, 21.588], [0.769, 3.309, 19.194], [3.772, 0.381, 15.183], [6.222, 8.381, 23.183], [9.458, 7.327, 16.341], [7.369, 3.135, 23.601], [0.965, 8.385, 23.175], [3.787, 6.484, 19.832], [3.554, 10.137, 22.087], [4.925, 10.137, 23.559], [8.191, 6.03, 15.652], [2.11, 10.134, 23.608], [2.706, 10.081, 18.303], [9.248, 6.693, 20.045], [5.334, 1.49, 19.576], [6.43, 6.877, 19.959], [10.172, 6.635, 23.542], [4.925, 6.635, 23.564], [3.793, 3.01, 19.906], [5.438, 8.533, 19.417], [9.51, 8.533, 18.007], [3.927, 5.099, 16.362], [5.528, 6.08, 15.601], [2.567, 2.98, 18.265], [8.802, 3.135, 22.068], [10.442, 1.261, 19.386], [2.438, 1.386, 21.793], [10.213, 4.882, 21.59], [8.886, 2.978, 19.868], [2.44, 8.388, 21.794], [4.964, 4.888, 21.605], [1.148, 9.947, 19.665], [10.169, 10.14, 23.541], [7.684, 1.383, 21.79], [0.78, 7.476, 15.601], [8.006, 9.891, 18.022], [7.193, 2.195, 18.22], [8.322, 3.085, 16.338], [1.854, 7.617, 16.417], [1.545, 1.23, 18.006], [3.445, 0.494, 13.882], [6.73, 8.328, 17.791], [6.236, 9.18, 14.786], [2.209, 0.11, 13.455], [10.088, 5.91, 17.638], [1.712, 8.388, 17.601], [7.593, 3.216, 19.225], [2.616, 6.035, 19.217], [7.73, 4.585, 18.636], [5.291, 4.887, 17.826], [7.184, 9.756, 15.543], [5.119, 1.654, 15.977], [3.022, 3.342, 16.364], [8.281, 2.124, 17.243], [5.206, 8.033, 16.106], [6.876, 0.395, 16.348]]}, "structure_after_r2SCAN": {"cell_angstrom": [10.5, 10.5, 29.0], "elements": "O O O O O Si Si O O O O O O O Si O O Si O O O Si Si Si Si O O Si O O O Si O Si O O O O O O O Si O O O Si O Si O O Si Si O O Si O Si O O Si Si O O O Si O Si O O Si O Si Hf Hf Hf Hf Hf O O O O Hf O O Hf O Hf Hf Hf O O O O Hf O Hf O O O O O O O O O O O O O O O Hf Hf O Hf O Hf O O O Hf O Hf O O O O Hf O Hf O Hf Hf Hf O O O O O O O O O Hf O O B O B O O O O O B B O O B In O B In O", "tags": "11101111001111100001111010001011000001101101100001000001001011000110000121212121212221212211122211122221221121121221221211112211111121221221221111111111111111111111", "positions_angstrom": [[2.775, 8.246, 12.727], [2.433, 7.363, 10.351], [2.172, 4.498, 10.12], [6.349, 4.383, 5.87], [6.998, 9.039, 9.324], [3.119, 6.992, 11.775], [1.834, 4.328, 11.695], [4.717, 6.794, 11.624], [3.03, 7.819, 6.222], [0.044, 4.913, 8.6], [10.391, 0.322, 10.0], [8.094, 3.208, 12.228], [8.345, 10.214, 11.52], [6.931, 5.288, 11.519], [1.986, 9.588, 12.289], [4.617, 9.996, 6.391], [5.6, 1.878, 5.876], [1.66, 4.864, 8.657], [2.139, 3.711, 7.624], [2.441, 5.656, 12.404], [7.209, 7.831, 11.583], [6.75, 3.704, 11.472], [2.461, 8.777, 9.536], [7.954, 4.515, 6.134], [6.229, 6.643, 11.077], [3.749, 8.804, 8.571], [10.024, 2.492, 7.556], [2.183, 3.877, 6.004], [6.597, 3.016, 9.994], [4.959, 3.397, 7.949], [0.359, 9.59, 12.285], [9.581, 3.069, 11.597], [3.728, 3.622, 5.574], [8.817, 10.15, 6.27], [9.662, 0.844, 5.539], [1.021, 2.878, 5.408], [1.15, 9.013, 8.569], [5.343, 3.423, 12.211], [6.258, 6.568, 9.45], [2.187, 6.271, 8.061], [0.247, 4.147, 11.969], [4.133, 2.415, 11.87], [5.723, 0.973, 8.349], [9.402, 8.44, 9.982], [2.498, 9.888, 10.746], [6.803, 7.678, 8.421], [1.872, 5.429, 5.595], [10.202, 9.527, 9.053], [5.679, 7.827, 7.252], [4.402, 1.297, 13.041], [5.149, 3.364, 6.322], [10.038, 2.383, 5.928], [9.385, 9.998, 7.772], [8.171, 4.303, 7.75], [5.798, 0.552, 6.767], [4.25, 2.019, 10.292], [9.48, 3.697, 8.498], [8.848, 3.365, 5.388], [10.105, 1.65, 12.165], [4.233, 8.568, 7.057], [7.96, 8.9, 10.644], [9.331, 3.122, 9.992], [7.244, 10.468, 6.387], [8.555, 5.945, 5.618], [9.135, 7.288, 6.337], [2.676, 3.037, 12.181], [5.374, 2.352, 9.14], [8.223, 7.359, 7.696], [0.26, 7.228, 6.515], [1.817, 6.752, 6.55], [8.934, 8.699, 5.536], [9.913, 0.188, 11.545], [1.512, 1.894, 22.445], [6.246, 5.622, 18.974], [4.107, 3.644, 21.36], [0.739, 8.662, 18.782], [9.355, 7.144, 21.337], [4.442, 10.674, 19.21], [2.99, 5.393, 21.065], [4.796, 9.221, 17.108], [8.235, 5.395, 21.053], [7.505, 5.13, 15.739], [5.478, 3.648, 22.834], [7.92, 10.639, 22.87], [6.772, 1.893, 22.457], [9.628, 10.721, 19.127], [4.108, 7.146, 21.358], [10.448, 5.452, 18.555], [9.353, 10.644, 21.336], [2.664, 3.642, 22.882], [6.076, 3.953, 14.921], [3.212, 5.594, 17.452], [9.757, 1.677, 16.909], [6.772, 5.394, 22.454], [10.722, 3.644, 22.812], [1.516, 5.392, 22.447], [3.492, 7.398, 15.428], [8.821, 9.708, 15.147], [1.884, 6.919, 18.904], [5.517, 1.9, 20.875], [5.517, 8.894, 20.874], [7.921, 7.144, 22.868], [2.662, 7.145, 22.874], [7.017, 10.764, 18.72], [8.236, 8.894, 21.05], [10.764, 1.898, 20.856], [7.0, 3.695, 19.41], [4.733, 1.879, 17.255], [10.765, 8.898, 20.857], [1.313, 3.8, 18.514], [3.887, 0.565, 15.198], [6.774, 8.892, 22.452], [9.902, 7.794, 15.624], [7.92, 3.645, 22.87], [1.516, 8.895, 22.445], [4.29, 6.947, 19.106], [4.105, 10.647, 21.357], [5.476, 10.647, 22.829], [8.588, 6.534, 14.931], [2.661, 10.645, 22.878], [3.281, 10.571, 17.468], [9.799, 7.203, 19.301], [5.915, 1.978, 18.869], [6.935, 7.344, 19.265], [10.723, 7.145, 22.812], [5.476, 7.146, 22.834], [4.365, 3.549, 19.192], [5.971, 9.015, 18.729], [10.021, 9.01, 17.258], [4.393, 5.537, 15.602], [5.948, 6.486, 14.727], [3.103, 3.467, 17.586], [9.353, 3.645, 21.337], [10.999, 1.752, 18.65], [2.989, 1.897, 21.062], [10.764, 5.393, 20.859], [9.416, 3.504, 19.133], [2.991, 8.898, 21.064], [5.515, 5.399, 20.874], [1.707, 10.465, 18.898], [10.72, 10.65, 22.811], [8.236, 1.894, 21.059], [1.227, 7.983, 14.912], [8.532, 10.376, 17.303], [7.72, 2.698, 17.51], [8.855, 3.567, 15.617], [2.315, 8.063, 15.735], [2.078, 1.747, 17.293], [3.513, 0.647, 13.908], [7.275, 8.778, 17.082], [6.584, 9.72, 14.137], [2.35, 0.193, 13.394], [10.565, 6.348, 16.855], [2.213, 8.862, 16.896], [8.121, 3.731, 18.507], [3.125, 6.513, 18.479], [8.217, 5.079, 17.892], [5.8, 5.488, 17.044], [7.59, 10.266, 14.853], [5.486, 2.046, 15.267], [3.548, 3.742, 15.646], [8.797, 2.613, 16.529], [5.788, 8.385, 15.459], [7.315, 0.904, 15.656]]}, "run_times": ["melt and quench of 2 cells with the learned potential PET-MAD, 64 runs (164 atoms): 2,029 to 5,369 s each on 4 vCPUs (AMD EPYC, Intel Xeon).", "r²SCAN relaxation, 127 runs (164 atoms): 110 to 740 s each on 16 vCPUs (AMD EPYC, Intel Xeon).", "HSE06 single point, 4 runs (164 atoms): 589 to 679 s each on 16 vCPUs (AMD EPYC)."]}